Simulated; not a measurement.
{"formula": "Na2IrAgH6", "space_group": "P-3m1", "property": "orbital make-up of the electronic states", "method": {"name": "r²SCAN, with Löwdin's projections of the states", "program": "our DFT code", "known_error": "In our tests on 61 crystals, our DFT code and VASP agreed within 0.05 eV on a centre and 1 point on a share nine times in ten, but another choice of orbitals often changes a share by 10 to 60% of itself, and typically moves a centre by 0.1 eV, or by 0.3 for an early metal's d and 0.7 for a metal's p."}, "notes": ["Our DFT code projects the states on free atoms' orbitals, made orthogonal by Löwdin's method, and our own script averages over energy, so counts and shares are approximate.", "A shell's centre is the mean energy of the middle 80% of its filled states, over all its element's atoms, and its marks are the means around their 10% and 90% points. Its count includes its share of the bonds, so a formally empty shell has one too.", "Energies are from the valence-band top, and states are counted down to −12 eV. A shell may have gaps between its marks, so its centre is a mean and needn't be a level. Weight in a distant band can pull a mark far out, and the centre too.", "The shares of the highest filled and the lowest empty state are means over any states that are degenerate with them. Those within 0.3 eV can differ, since a flatter band nearby can outweigh that state.", "These states are calculated without spin–orbit coupling, which would split Ir 5d.", "The remaining notes are on the crystal's structure and ground state.", "The gap in r²SCAN is typically 20 to 30% too narrow, by our tests.", "With spin–orbit coupling a gap in r²SCAN is usually too narrow, so it needn't be nearer the real one than the gap without."], "caution": "Some of these results are doubtful; see the notes after them.", "structure": {"cell": {"a": 5.18, "c": 5.387}, "sites": [["Na", "2d", "1/3", "2/3", 0.155], ["Ir", "1a", 0, 0, 0], ["Ag", "1b", 0, 0, 0.5], ["H", "6i", 0.154, 0.846, 0.8245]], "relaxed_in": "r²SCAN", "starting_structure": "a calculated one from the Alexandria database"}, "values": {"filled_shells": {"Ir 5d": {"electrons_per_atom": 8.2, "centre_eV": -1.98, "lower_mark_eV": -5.1, "upper_mark_eV": -0.5}, "Ag 4d": {"electrons_per_atom": 9.9, "centre_eV": -2.65, "lower_mark_eV": -4.1, "upper_mark_eV": -0.9}, "H 1s": {"electrons_per_atom": 1.3, "centre_eV": -3.28, "lower_mark_eV": -6.2, "upper_mark_eV": -0.8}}, "shares_within_0.3_eV_of_the_valence_band_top_percent": {"H 1s": 57, "Ag 4d": 28, "Ir 5d": 12, "the rest": 3}, "shares_within_0.3_eV_of_the_conduction_band_bottom_percent": {"H 1s": 27, "Ir 5d": 23, "the rest": 49}, "shares_of_the_highest_filled_state_percent": {"H 1s": 69, "Ag 4d": 28, "the rest": 3}, "shares_of_the_lowest_empty_state_percent": {"H 1s": 27, "Ir 5d": 25, "the rest": 48}}, "ground_state": {"method": "r²SCAN", "program": "our DFT code", "energy_above_hull_meV_per_atom": 47, "magnetic_order": "none"}, "notes_on_the_results": {"notes": ["The rest of the states lies in shells that aren't named, such as most elements' outer s, or in no orbital, as between the atoms. At the conduction-band bottom it is so large that the named shells are a poor description. Most metals' empty p shells aren't projected on, so their neighbours' counts and shares take in part of that weight."]}, "run_times": {"this_property": ["Our DFT code, r²SCAN single point with density of states (10 atoms, 180 k-points, 1,859-point k-mesh for the density of states): 9 s on 16 vCPUs (Intel Xeon)."]}}